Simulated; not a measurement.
{"series": "the band offsets of HfO₂/SiO₂ on Si(001) and of stacks of the same bonding, by the channel's share of Ge", "what_changes": "the channel's share of Ge", "about": "These values are gathered from the members' own records, and the series may have further members that aren't given here. A pair of members is compared in the methods that have both. The methods disagree on it if two put it in opposite orders, each by more than any stated margin, and it's otherwise too close to tell if one is within that margin. Signs are counted likewise. A percentage is null where the mean size is within the margin. Agreement between methods doesn't show that they're right.", "quantities": [{"quantity": "the barrier for holes at interface 1, in eV", "methods_and_checks": ["Plane-wave PAW DFT, with waves that fade out about a cutoff of 510 eV and end at 561, the one k-point (¼, ¼, ¼) and 0.01 eV of Gaussian smearing. The meta-GGA r²SCAN and the screened hybrid HSE06 each relaxed all the atoms, at a fixed lattice. A layer's band edges are calculated apart, in the same functional on a k-mesh, and lined up by the potential at its inner atoms. They are the bulk material's, and lack a thin layer's confinement, though a monolayer's are those of the lone sheet. A crystal's have r²SCAN's shift from spin–orbit coupling, which nothing else has, and a glass's lie in the tails of its bands. Against 36 measured valence offsets at insulators, HSE06 was 0.73 eV off on average (36% of their size), mostly too low. That missed our marks, but beat predicting no change between like cases. Against 21 measured barriers for electrons, counted from either edge of the channel, HSE06 was 0.62 eV off on average (19% of their size). That missed our marks, but beat predicting no change between like cases. Laboratories differ by over 1 eV on several of these pairs, and many samples have an interlayer that these stacks lack."], "members": [{"member": "0% (from Si into amorphous SiO₂)", "note": "This stack's HSE06 barrier for holes from Si into amorphous SiO₂, as a mean over its interfaces, is 0.61 eV (14%) under the median of 4 laboratories' measurements.", "HSE06": 3.95, "HISS": 4.44, "TASK": 3.73, "r²SCAN": 3.36}, {"member": "25% (from Si₀.₇₅Ge₀.₂₅ into amorphous SiO₂)", "HSE06": 4.21, "HISS": 4.73, "TASK": 3.99, "r²SCAN": 3.6}, {"member": "50% (from Si₀.₅Ge₀.₅ into amorphous SiO₂)", "HSE06": 4.49, "HISS": 5.02, "TASK": 4.25, "r²SCAN": 3.86}], "agreement": {"margin": 0.05, "HISS against HSE06": {"on_each_member's_sign": {"agree": 3, "disagree": 0}, "on_each_pair's_order": {"agree": 3, "disagree": 0}, "mean_difference": 0.513, "mean_absolute_difference_as_percent_of_the_mean_size": 12.2, "mean_absolute_difference_in_changes_between_members_as_percent_of_their_mean_size": 7.4}, "TASK against HSE06": {"on_each_member's_sign": {"agree": 3, "disagree": 0}, "on_each_pair's_order": {"agree": 3, "disagree": 0}, "mean_difference": -0.227, "mean_absolute_difference_as_percent_of_the_mean_size": 5.4, "mean_absolute_difference_in_changes_between_members_as_percent_of_their_mean_size": 3.7}, "r²SCAN against HSE06": {"on_each_member's_sign": {"agree": 3, "disagree": 0}, "on_each_pair's_order": {"agree": 3, "disagree": 0}, "mean_difference": -0.61, "mean_absolute_difference_as_percent_of_the_mean_size": 14.5, "mean_absolute_difference_in_changes_between_members_as_percent_of_their_mean_size": 7.4}}}, {"quantity": "the barrier for electrons at interface 1, in eV", "methods_and_checks": ["Plane-wave PAW DFT, with waves that fade out about a cutoff of 510 eV and end at 561, the one k-point (¼, ¼, ¼) and 0.01 eV of Gaussian smearing. The meta-GGA r²SCAN and the screened hybrid HSE06 each relaxed all the atoms, at a fixed lattice. A layer's band edges are calculated apart, in the same functional on a k-mesh, and lined up by the potential at its inner atoms. They are the bulk material's, and lack a thin layer's confinement, though a monolayer's are those of the lone sheet. A crystal's have r²SCAN's shift from spin–orbit coupling, which nothing else has, and a glass's lie in the tails of its bands. Against 36 measured valence offsets at insulators, HSE06 was 0.73 eV off on average (36% of their size), mostly too low. That missed our marks, but beat predicting no change between like cases. Against 21 measured barriers for electrons, counted from either edge of the channel, HSE06 was 0.62 eV off on average (19% of their size). That missed our marks, but beat predicting no change between like cases. Laboratories differ by over 1 eV on several of these pairs, and many samples have an interlayer that these stacks lack."], "members": [{"member": "0% (from Si into amorphous SiO₂)", "note": "This stack's HSE06 barrier for electrons from the valence edge of Si into amorphous SiO₂, as a mean over its interfaces, is 0.63 eV (15%) under the median of 2 laboratories' measurements.", "HSE06": 2.39, "HISS": 2.69, "TASK": 3.76, "r²SCAN": 2.24}, {"member": "25% (from Si₀.₇₅Ge₀.₂₅ into amorphous SiO₂)", "HSE06": 2.34, "HISS": 2.64, "TASK": 3.67, "r²SCAN": 2.19}, {"member": "50% (from Si₀.₅Ge₀.₅ into amorphous SiO₂)", "note": "This stack's HSE06 barrier for electrons from Si₀.₅Ge₀.₅ into amorphous SiO₂, as a mean over its interfaces, is 0.75 eV (24%) under one laboratory's measurement.", "HSE06": 2.25, "HISS": 2.54, "TASK": 3.52, "r²SCAN": 2.08}], "agreement": {"margin": 0.05, "HISS against HSE06": {"on_each_member's_sign": {"agree": 3, "disagree": 0}, "on_each_pair's_order": {"agree": 2, "disagree": 0, "too_close_to_tell": 1}, "mean_difference": 0.297, "mean_absolute_difference_as_percent_of_the_mean_size": 12.8, "mean_absolute_difference_in_changes_between_members_as_percent_of_their_mean_size": 7.1}, "TASK against HSE06": {"on_each_member's_sign": {"agree": 3, "disagree": 0}, "on_each_pair's_order": {"agree": 2, "disagree": 0, "too_close_to_tell": 1}, "mean_difference": 1.32, "mean_absolute_difference_as_percent_of_the_mean_size": 56.9, "mean_absolute_difference_in_changes_between_members_as_percent_of_their_mean_size": 71.4}, "r²SCAN against HSE06": {"on_each_member's_sign": {"agree": 3, "disagree": 0}, "on_each_pair's_order": {"agree": 2, "disagree": 0, "too_close_to_tell": 1}, "mean_difference": -0.157, "mean_absolute_difference_as_percent_of_the_mean_size": 6.7, "mean_absolute_difference_in_changes_between_members_as_percent_of_their_mean_size": 14.3}}}, {"quantity": "the barrier for holes at interface 4, in eV", "methods_and_checks": ["Plane-wave PAW DFT, with waves that fade out about a cutoff of 510 eV and end at 561, the one k-point (¼, ¼, ¼) and 0.01 eV of Gaussian smearing. The meta-GGA r²SCAN and the screened hybrid HSE06 each relaxed all the atoms, at a fixed lattice. A layer's band edges are calculated apart, in the same functional on a k-mesh, and lined up by the potential at its inner atoms. They are the bulk material's, and lack a thin layer's confinement, though a monolayer's are those of the lone sheet. A crystal's have r²SCAN's shift from spin–orbit coupling, which nothing else has, and a glass's lie in the tails of its bands. Against 36 measured valence offsets at insulators, HSE06 was 0.73 eV off on average (36% of their size), mostly too low. That missed our marks, but beat predicting no change between like cases. Against 21 measured barriers for electrons, counted from either edge of the channel, HSE06 was 0.62 eV off on average (19% of their size). That missed our marks, but beat predicting no change between like cases. Laboratories differ by over 1 eV on several of these pairs, and many samples have an interlayer that these stacks lack."], "members": [{"member": "0% (from Si into amorphous SiO₂)", "note": "This stack's HSE06 barrier for holes from Si into amorphous SiO₂, as a mean over its interfaces, is 0.61 eV (14%) under the median of 4 laboratories' measurements.", "HSE06": 3.77, "HISS": 4.29, "TASK": 3.57, "r²SCAN": 3.18}, {"member": "25% (from Si₀.₇₅Ge₀.₂₅ into amorphous SiO₂)", "HSE06": 4.07, "HISS": 4.61, "TASK": 3.86, "r²SCAN": 3.46}, {"member": "50% (from Si₀.₅Ge₀.₅ into amorphous SiO₂)", "HSE06": 4.29, "HISS": 4.85, "TASK": 4.07, "r²SCAN": 3.66}], "agreement": {"margin": 0.05, "HISS against HSE06": {"on_each_member's_sign": {"agree": 3, "disagree": 0}, "on_each_pair's_order": {"agree": 3, "disagree": 0}, "mean_difference": 0.54, "mean_absolute_difference_as_percent_of_the_mean_size": 13.4, "mean_absolute_difference_in_changes_between_members_as_percent_of_their_mean_size": 7.7}, "TASK against HSE06": {"on_each_member's_sign": {"agree": 3, "disagree": 0}, "on_each_pair's_order": {"agree": 3, "disagree": 0}, "mean_difference": -0.21, "mean_absolute_difference_as_percent_of_the_mean_size": 5.2, "mean_absolute_difference_in_changes_between_members_as_percent_of_their_mean_size": 3.8}, "r²SCAN against HSE06": {"on_each_member's_sign": {"agree": 3, "disagree": 0}, "on_each_pair's_order": {"agree": 3, "disagree": 0}, "mean_difference": -0.61, "mean_absolute_difference_as_percent_of_the_mean_size": 15.1, "mean_absolute_difference_in_changes_between_members_as_percent_of_their_mean_size": 7.7}}}, {"quantity": "the barrier for electrons at interface 4, in eV", "methods_and_checks": ["Plane-wave PAW DFT, with waves that fade out about a cutoff of 510 eV and end at 561, the one k-point (¼, ¼, ¼) and 0.01 eV of Gaussian smearing. The meta-GGA r²SCAN and the screened hybrid HSE06 each relaxed all the atoms, at a fixed lattice. A layer's band edges are calculated apart, in the same functional on a k-mesh, and lined up by the potential at its inner atoms. They are the bulk material's, and lack a thin layer's confinement, though a monolayer's are those of the lone sheet. A crystal's have r²SCAN's shift from spin–orbit coupling, which nothing else has, and a glass's lie in the tails of its bands. Against 36 measured valence offsets at insulators, HSE06 was 0.73 eV off on average (36% of their size), mostly too low. That missed our marks, but beat predicting no change between like cases. Against 21 measured barriers for electrons, counted from either edge of the channel, HSE06 was 0.62 eV off on average (19% of their size). That missed our marks, but beat predicting no change between like cases. Laboratories differ by over 1 eV on several of these pairs, and many samples have an interlayer that these stacks lack."], "members": [{"member": "0% (from Si into amorphous SiO₂)", "note": "This stack's HSE06 barrier for electrons from the valence edge of Si into amorphous SiO₂, as a mean over its interfaces, is 0.63 eV (15%) under the median of 2 laboratories' measurements.", "HSE06": 2.57, "HISS": 2.84, "TASK": 3.93, "r²SCAN": 2.42}, {"member": "25% (from Si₀.₇₅Ge₀.₂₅ into amorphous SiO₂)", "HSE06": 2.48, "HISS": 2.75, "TASK": 3.8, "r²SCAN": 2.33}, {"member": "50% (from Si₀.₅Ge₀.₅ into amorphous SiO₂)", "note": "This stack's HSE06 barrier for electrons from Si₀.₅Ge₀.₅ into amorphous SiO₂, as a mean over its interfaces, is 0.75 eV (24%) under one laboratory's measurement.", "HSE06": 2.45, "HISS": 2.71, "TASK": 3.71, "r²SCAN": 2.28}], "agreement": {"margin": 0.05, "HISS against HSE06": {"on_each_member's_sign": {"agree": 3, "disagree": 0}, "on_each_pair's_order": {"agree": 2, "disagree": 0, "too_close_to_tell": 1}, "mean_difference": 0.267, "mean_absolute_difference_as_percent_of_the_mean_size": 10.7, "mean_absolute_difference_in_changes_between_members_as_percent_of_their_mean_size": 8.3}, "TASK against HSE06": {"on_each_member's_sign": {"agree": 3, "disagree": 0}, "on_each_pair's_order": {"agree": 2, "disagree": 0, "too_close_to_tell": 1}, "mean_difference": 1.31, "mean_absolute_difference_as_percent_of_the_mean_size": 52.5, "mean_absolute_difference_in_changes_between_members_as_percent_of_their_mean_size": 83.3}, "r²SCAN against HSE06": {"on_each_member's_sign": {"agree": 3, "disagree": 0}, "on_each_pair's_order": {"agree": 2, "disagree": 0, "too_close_to_tell": 1}, "mean_difference": -0.157, "mean_absolute_difference_as_percent_of_the_mean_size": 6.3, "mean_absolute_difference_in_changes_between_members_as_percent_of_their_mean_size": 16.7}}}, {"quantity": "the barrier for holes at interface 2, in eV", "methods_and_checks": ["Plane-wave PAW DFT, with waves that fade out about a cutoff of 510 eV and end at 561, the one k-point (¼, ¼, ¼) and 0.01 eV of Gaussian smearing. The meta-GGA r²SCAN and the screened hybrid HSE06 each relaxed all the atoms, at a fixed lattice. A layer's band edges are calculated apart, in the same functional on a k-mesh, and lined up by the potential at its inner atoms. They are the bulk material's, and lack a thin layer's confinement, though a monolayer's are those of the lone sheet. A crystal's have r²SCAN's shift from spin–orbit coupling, which nothing else has, and a glass's lie in the tails of its bands. Against 36 measured valence offsets at insulators, HSE06 was 0.73 eV off on average (36% of their size), mostly too low. That missed our marks, but beat predicting no change between like cases. Against 21 measured barriers for electrons, counted from either edge of the channel, HSE06 was 0.62 eV off on average (19% of their size). That missed our marks, but beat predicting no change between like cases. Laboratories differ by over 1 eV on several of these pairs, and many samples have an interlayer that these stacks lack."], "members": [{"member": "0% (from amorphous SiO₂ into amorphous HfO₂)", "note": "This stack's HSE06 barrier for holes from amorphous HfO₂ into amorphous SiO₂, as a mean over its interfaces, is 0.54 eV (53%) under the median of 2 laboratories' measurements.", "HSE06": -0.31, "HISS": -0.39, "TASK": -0.33, "r²SCAN": -0.23}, {"member": "25% (from amorphous SiO₂ into amorphous HfO₂)", "note": "This stack's HSE06 barrier for holes from amorphous HfO₂ into amorphous SiO₂, as a mean over its interfaces, is 0.54 eV (53%) under the median of 2 laboratories' measurements.", "HSE06": -0.31, "HISS": -0.39, "TASK": -0.33, "r²SCAN": -0.23}, {"member": "50% (from amorphous SiO₂ into amorphous HfO₂)", "note": "This stack's HSE06 barrier for holes from amorphous HfO₂ into amorphous SiO₂, as a mean over its interfaces, is 0.54 eV (53%) under the median of 2 laboratories' measurements.", "HSE06": -0.3, "HISS": -0.39, "TASK": -0.33, "r²SCAN": -0.23}], "agreement": {"margin": 0.05, "HISS against HSE06": {"on_each_member's_sign": {"agree": 3, "disagree": 0}, "on_each_pair's_order": {"agree": 0, "disagree": 0, "too_close_to_tell": 3}, "mean_difference": -0.0833, "mean_absolute_difference_as_percent_of_the_mean_size": 27.2, "mean_absolute_difference_in_changes_between_members_as_percent_of_their_mean_size": null}, "TASK against HSE06": {"on_each_member's_sign": {"agree": 3, "disagree": 0}, "on_each_pair's_order": {"agree": 0, "disagree": 0, "too_close_to_tell": 3}, "mean_difference": -0.0233, "mean_absolute_difference_as_percent_of_the_mean_size": 7.6, "mean_absolute_difference_in_changes_between_members_as_percent_of_their_mean_size": null}, "r²SCAN against HSE06": {"on_each_member's_sign": {"agree": 3, "disagree": 0}, "on_each_pair's_order": {"agree": 0, "disagree": 0, "too_close_to_tell": 3}, "mean_difference": 0.0767, "mean_absolute_difference_as_percent_of_the_mean_size": 25.0, "mean_absolute_difference_in_changes_between_members_as_percent_of_their_mean_size": null}}}, {"quantity": "the barrier for electrons at interface 2, in eV", "methods_and_checks": ["Plane-wave PAW DFT, with waves that fade out about a cutoff of 510 eV and end at 561, the one k-point (¼, ¼, ¼) and 0.01 eV of Gaussian smearing. The meta-GGA r²SCAN and the screened hybrid HSE06 each relaxed all the atoms, at a fixed lattice. A layer's band edges are calculated apart, in the same functional on a k-mesh, and lined up by the potential at its inner atoms. They are the bulk material's, and lack a thin layer's confinement, though a monolayer's are those of the lone sheet. A crystal's have r²SCAN's shift from spin–orbit coupling, which nothing else has, and a glass's lie in the tails of its bands. Against 36 measured valence offsets at insulators, HSE06 was 0.73 eV off on average (36% of their size), mostly too low. That missed our marks, but beat predicting no change between like cases. Against 21 measured barriers for electrons, counted from either edge of the channel, HSE06 was 0.62 eV off on average (19% of their size). That missed our marks, but beat predicting no change between like cases. Laboratories differ by over 1 eV on several of these pairs, and many samples have an interlayer that these stacks lack."], "members": [{"member": "0% (from amorphous SiO₂ into amorphous HfO₂)", "HSE06": -1.61, "HISS": -1.79, "TASK": -2.85, "r²SCAN": -1.69}, {"member": "25% (from amorphous SiO₂ into amorphous HfO₂)", "HSE06": -1.61, "HISS": -1.79, "TASK": -2.85, "r²SCAN": -1.69}, {"member": "50% (from amorphous SiO₂ into amorphous HfO₂)", "HSE06": -1.61, "HISS": -1.8, "TASK": -2.85, "r²SCAN": -1.69}], "agreement": {"margin": 0.05, "HISS against HSE06": {"on_each_member's_sign": {"agree": 3, "disagree": 0}, "on_each_pair's_order": {"agree": 0, "disagree": 0, "too_close_to_tell": 3}, "mean_difference": -0.183, "mean_absolute_difference_as_percent_of_the_mean_size": 11.4, "mean_absolute_difference_in_changes_between_members_as_percent_of_their_mean_size": null}, "TASK against HSE06": {"on_each_member's_sign": {"agree": 3, "disagree": 0}, "on_each_pair's_order": {"agree": 0, "disagree": 0, "too_close_to_tell": 3}, "mean_difference": -1.24, "mean_absolute_difference_as_percent_of_the_mean_size": 77.0, "mean_absolute_difference_in_changes_between_members_as_percent_of_their_mean_size": null}, "r²SCAN against HSE06": {"on_each_member's_sign": {"agree": 3, "disagree": 0}, "on_each_pair's_order": {"agree": 0, "disagree": 0, "too_close_to_tell": 3}, "mean_difference": -0.08, "mean_absolute_difference_as_percent_of_the_mean_size": 5.0, "mean_absolute_difference_in_changes_between_members_as_percent_of_their_mean_size": null}}}, {"quantity": "the barrier for holes at interface 3, in eV", "methods_and_checks": ["Plane-wave PAW DFT, with waves that fade out about a cutoff of 510 eV and end at 561, the one k-point (¼, ¼, ¼) and 0.01 eV of Gaussian smearing. The meta-GGA r²SCAN and the screened hybrid HSE06 each relaxed all the atoms, at a fixed lattice. A layer's band edges are calculated apart, in the same functional on a k-mesh, and lined up by the potential at its inner atoms. They are the bulk material's, and lack a thin layer's confinement, though a monolayer's are those of the lone sheet. A crystal's have r²SCAN's shift from spin–orbit coupling, which nothing else has, and a glass's lie in the tails of its bands. Against 36 measured valence offsets at insulators, HSE06 was 0.73 eV off on average (36% of their size), mostly too low. That missed our marks, but beat predicting no change between like cases. Against 21 measured barriers for electrons, counted from either edge of the channel, HSE06 was 0.62 eV off on average (19% of their size). That missed our marks, but beat predicting no change between like cases. Laboratories differ by over 1 eV on several of these pairs, and many samples have an interlayer that these stacks lack."], "members": [{"member": "0% (from amorphous SiO₂ into amorphous HfO₂)", "note": "This stack's HSE06 barrier for holes from amorphous HfO₂ into amorphous SiO₂, as a mean over its interfaces, is 0.54 eV (53%) under the median of 2 laboratories' measurements.", "HSE06": -0.64, "HISS": -0.75, "TASK": -0.66, "r²SCAN": -0.55}, {"member": "25% (from amorphous SiO₂ into amorphous HfO₂)", "note": "This stack's HSE06 barrier for holes from amorphous HfO₂ into amorphous SiO₂, as a mean over its interfaces, is 0.54 eV (53%) under the median of 2 laboratories' measurements.", "HSE06": -0.65, "HISS": -0.76, "TASK": -0.67, "r²SCAN": -0.56}, {"member": "50% (from amorphous SiO₂ into amorphous HfO₂)", "note": "This stack's HSE06 barrier for holes from amorphous HfO₂ into amorphous SiO₂, as a mean over its interfaces, is 0.54 eV (53%) under the median of 2 laboratories' measurements.", "HSE06": -0.64, "HISS": -0.75, "TASK": -0.65, "r²SCAN": -0.55}], "agreement": {"margin": 0.05, "HISS against HSE06": {"on_each_member's_sign": {"agree": 3, "disagree": 0}, "on_each_pair's_order": {"agree": 0, "disagree": 0, "too_close_to_tell": 3}, "mean_difference": -0.11, "mean_absolute_difference_as_percent_of_the_mean_size": 17.1, "mean_absolute_difference_in_changes_between_members_as_percent_of_their_mean_size": null}, "TASK against HSE06": {"on_each_member's_sign": {"agree": 3, "disagree": 0}, "on_each_pair's_order": {"agree": 0, "disagree": 0, "too_close_to_tell": 3}, "mean_difference": -0.0167, "mean_absolute_difference_as_percent_of_the_mean_size": 2.6, "mean_absolute_difference_in_changes_between_members_as_percent_of_their_mean_size": null}, "r²SCAN against HSE06": {"on_each_member's_sign": {"agree": 3, "disagree": 0}, "on_each_pair's_order": {"agree": 0, "disagree": 0, "too_close_to_tell": 3}, "mean_difference": 0.09, "mean_absolute_difference_as_percent_of_the_mean_size": 14.0, "mean_absolute_difference_in_changes_between_members_as_percent_of_their_mean_size": null}}}, {"quantity": "the barrier for electrons at interface 3, in eV", "methods_and_checks": ["Plane-wave PAW DFT, with waves that fade out about a cutoff of 510 eV and end at 561, the one k-point (¼, ¼, ¼) and 0.01 eV of Gaussian smearing. The meta-GGA r²SCAN and the screened hybrid HSE06 each relaxed all the atoms, at a fixed lattice. A layer's band edges are calculated apart, in the same functional on a k-mesh, and lined up by the potential at its inner atoms. They are the bulk material's, and lack a thin layer's confinement, though a monolayer's are those of the lone sheet. A crystal's have r²SCAN's shift from spin–orbit coupling, which nothing else has, and a glass's lie in the tails of its bands. Against 36 measured valence offsets at insulators, HSE06 was 0.73 eV off on average (36% of their size), mostly too low. That missed our marks, but beat predicting no change between like cases. Against 21 measured barriers for electrons, counted from either edge of the channel, HSE06 was 0.62 eV off on average (19% of their size). That missed our marks, but beat predicting no change between like cases. Laboratories differ by over 1 eV on several of these pairs, and many samples have an interlayer that these stacks lack."], "members": [{"member": "0% (from amorphous SiO₂ into amorphous HfO₂)", "HSE06": -1.28, "HISS": -1.44, "TASK": -2.52, "r²SCAN": -1.37}, {"member": "25% (from amorphous SiO₂ into amorphous HfO₂)", "HSE06": -1.27, "HISS": -1.43, "TASK": -2.51, "r²SCAN": -1.36}, {"member": "50% (from amorphous SiO₂ into amorphous HfO₂)", "HSE06": -1.28, "HISS": -1.44, "TASK": -2.53, "r²SCAN": -1.37}], "agreement": {"margin": 0.05, "HISS against HSE06": {"on_each_member's_sign": {"agree": 3, "disagree": 0}, "on_each_pair's_order": {"agree": 0, "disagree": 0, "too_close_to_tell": 3}, "mean_difference": -0.16, "mean_absolute_difference_as_percent_of_the_mean_size": 12.5, "mean_absolute_difference_in_changes_between_members_as_percent_of_their_mean_size": null}, "TASK against HSE06": {"on_each_member's_sign": {"agree": 3, "disagree": 0}, "on_each_pair's_order": {"agree": 0, "disagree": 0, "too_close_to_tell": 3}, "mean_difference": -1.24, "mean_absolute_difference_as_percent_of_the_mean_size": 97.4, "mean_absolute_difference_in_changes_between_members_as_percent_of_their_mean_size": null}, "r²SCAN against HSE06": {"on_each_member's_sign": {"agree": 3, "disagree": 0}, "on_each_pair's_order": {"agree": 0, "disagree": 0, "too_close_to_tell": 3}, "mean_difference": -0.09, "mean_absolute_difference_as_percent_of_the_mean_size": 7.0, "mean_absolute_difference_in_changes_between_members_as_percent_of_their_mean_size": null}}}]}